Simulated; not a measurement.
{"formula": "RbV3Sb5", "space_group": "P6/mmm", "property": "plasma frequency and Fermi velocity", "method": {"name": "r²SCAN+rVV10", "program": "The DFT code and BoltzTraP2 26.3.1", "known_error": "In our tests on 28 metals, its plasma frequencies missed the measured ones by 13% in the median and were mostly too high, most of all in the magnets Fe and FeSn, at 1.7 and 2.6 times the measured."}, "notes": ["BoltzTraP2 interpolated the bands from 406 irreducible k-points. The sums over the Fermi surface are at 300 K, without spin–orbit coupling, averaged over magnetic domains. The plasma frequency is Drude's, unscreened. All electrons are taken to have one mean free path λ, which isn't calculated. Correlations that make electrons heavier are left out.", "These are the figures of the magnetic order that is given, and can change much with that order.", "The remaining notes are on the crystal's structure and ground state.", "A non-collinear magnetic order, of which none was calculated, may be lower.", "r²SCAN+rVV10 can give a metal moments that are too large, or that the real one lacks, and can choose the wrong order."], "caution": "The crystal's structure or ground state is in some doubt; see the notes after the results.", "structure": {"cell": {"a": 5.456, "c": 9.201}, "sites": [["Rb", "1a", 0, 0, 0], ["V", "3g", 0.5, 0, 0.5], ["Sb", "1b", 0, 0, 0.5], ["Sb", "4h", "1/3", "2/3", 0.2519]], "relaxed_in": "r²SCAN+rVV10", "starting_structure": "a calculated one from the Open Quantum Materials Database"}, "values": {"plasma_frequency_eV": 2.48, "rms_fermi_velocity_1e5_m_per_s": 4.36, "resistivity_times_mean_free_path_1e-16_ohm_m2": 36.2, "lowest_plasma_frequency_eV": 0.74, "highest_plasma_frequency_eV": 2.99, "resistivity_times_mean_free_path_along_best_axis_1e-16_ohm_m2": 24.9, "resistivity_times_mean_free_path_along_worst_axis_1e-16_ohm_m2": 361, "spin_polarisation_of_current_percent": 8}, "ground_state": {"method": "r²SCAN+rVV10", "program": "dft", "energy_above_hull_meV_per_atom": 6, "magnetic_order": "ferrimagnetic", "kind_of_order_is_decided_in_this_method": false}, "notes_on_the_results": {"notes": ["The plasma frequency is 2.99 eV in the ab plane and 0.74 along c, with a root mean square of 2.48.", "The resistivity times λ is 24.9 × 10⁻¹⁶ Ω m² in the ab plane and 361 along c, with a harmonic mean of 36.2.", "The mean plasma frequency is 1.83 eV for the majority spin and 1.68 eV for the minority spin, which add in squares. In these sums the two spins have 0.21 and 0.12 states per eV and atom, with root-mean-square velocities of 4.00 and 4.94 × 10⁵ m/s. With one relaxation time, the current's spin polarisation is 8%, in favour of the majority spin.", "The remaining notes are on the crystal's structure and ground state.", "The magnetic order is undecided, since most of the net moment is that of V spins, alone or in chains or layers, on which the other spins' couplings largely cancel, and no order was obtained that differs only in that these alternate.", "In its magnetic order, a distortion strains the crystal by up to 0.5% and shifts atoms by up to 0.01 Å, which is averaged out in the structure that is given."]}, "run_times": {"this_property": ["r²SCAN+rVV10 single point with band energies, 5 runs (9 atoms, 360 k-points, spin-polarised): from 11 s (bands at 72 k-points) to 26 s (bands at 320 k-points) on 16 vCPUs (AMD EPYC), summing to 1.7 min.", "BoltzTraP2, band interpolation and Boltzmann transport, 3 runs (9 atoms, 9 bands): from 5 s (72 irreducible k-points) to 5 s (406 irreducible k-points) on 4 vCPUs (AMD EPYC), summing to 15 s.", "Together these used 28 vCPU-minutes."]}}